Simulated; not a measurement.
{"reaction": "SeH(tBu) → Se + isobutane", "what": "Reductive elimination of H–tBu from (tert-butyl)hydridoselenium, in the gas", "ligands": {"tBu": "tert-butyl"}, "about": "Each species is calculated as one uncharged molecule in vacuum, in its lowest form found, whatever its form in a real solid, liquid or vapour. Molecules are chosen to fill series, and some have never been made.", "series": ["Reductive elimination of H–tBu from MH(tBu), in the gas", "Reductive elimination of H–X from SeHX, in the gas"], "method": {"program": "The DFT code, in Gaussian basis sets, with all electrons and scalar relativity (X2C).", "structures": "Shapes, conformers and spins were searched with the learned potential OrbMol-v2. The lowest few of each spin were then relaxed in PBE0-D3(BJ), which also gave the harmonic vibrations. That used x2c-TZVPPall on C and H, and the energies' basis on other atoms.", "energies": "Single points on those structures, each with a search for lower electronic states, in x2c-TZVPPall (quadruple zeta from K on) with added diffuse functions, and with no counterpoise correction. Open shells are unrestricted, and so is a singlet where that lowers it. Each species has the spin that is lowest in ωB97M-V, which is the main method. ωB97M(2) is a double hybrid.", "CCSD(T)": "On restricted Hartree–Fock orbitals, in x2c-TZVPPall, plus MP2's change on going to x2c-QZVPPall with added diffuse functions. Hf to Hg instead have cc-pwCVTZ-PP and cc-pwCVQZ-PP, with core potentials. The valence is correlated, with any shells just under it, and the rest is frozen. It isn't extrapolated to a complete basis.", "thermal_terms": "An ideal gas at 1 bar, of rigid rotors with PBE0-D3(BJ)'s unscaled harmonic vibrations. The entropy of modes under about 100 cm⁻¹ is damped by Grimme's formula. Only one conformer counts, so entropies and free energies of floppy molecules are rough. All the methods share these terms, and the spin–orbit shift.", "charges_and_bond_orders": "Intrinsic charges and spin populations come from the DFT code's own form of intrinsic atomic orbitals, and bond orders are Wiberg–Mayer indices in similar orbitals.", "spin_orbit_coupling": "Only degenerate radicals' first-order lowering is counted, from their PBE0 orbitals, or for a free atom from the DFT code's built-in PBE atom."}, "check_against_measurements": "This reaction counts as unchecked, as the check had too few cases like it. On 16 measured enthalpies of reductive elimination (of H2, CH4, SiH4 or a halogen, mostly from groups 13 and 14), ωB97M-V is off by a mean of 11 kJ/mol (3.7%), and passes the marks that were set beforehand.", "check_of_the_search": "Of 139 random reactions that were searched again, with 2.5 times the effort and other random starts, 0 of 263 species and 2 of 32 saddles came out over 4 kJ/mol lower. The largest fall in a barrier was 41 kJ/mol (13%). The reaction enthalpies moved by a mean of 0.1 kJ/mol (0.04%). That leaves out 1 whose repeat hadn't ended.", "products_less_reactants": {"enthalpy_at_298_K_kJ_per_mol": {"ωB97M-V": 157.0, "PBE0-D3(BJ)": 168.7, "r²SCAN-D4": 169.9, "ωB97M(2)": 167.8, "CCSD(T)": 163.5}, "agreement": "The 5 values agree on its sign. They span 13 kJ/mol, or 8% of ωB97M-V's.", "its_parts_kJ_per_mol": {"ωB97M-V electronic energy": 161.6, "spin–orbit shift": -12.1, "PBE0-D3(BJ) zero-point energy": 6.0, "heating to 298 K": 1.6}, "PBE0-D3(BJ)_entropy_at_298_K_J_per_mol_K": 119, "ωB97M-V_Gibbs_energy_at_1_bar_kJ_per_mol": {"298 K": 121, "500 K": 98, "700 K": 75}, "D3(BJ)_dispersion's_part_of_PBE0's_value_kJ_per_mol": 11.2}, "barrier": {"path": "One step, in the reactant's spin, in which a hydrogen moves from the centre to the ligand, which leaves. No other mechanism was searched, and one may be faster. No saddle in the product's spin was searched, nor the crossing to it, so the real rate may be higher or lower by powers of ten.", "no_result": "The learned potential OrbMol-v2 found a saddle point, but neither PBE0-D3(BJ) nor ωB97M-V gave one from it that joins these reactants and products. That doesn't show that there is none."}, "species": [{"species": "SeH(tBu)", "name": "(tert-butyl)hydridoselenium", "formula": "C4H10Se", "spin": "singlet", "starts_relaxed": {"by the learned potential": 24, "by DFT, until clearly higher": 1}, "in_PBE0-D3(BJ)": {"bonds_to_the_centre": [{"ligand": "H", "count": 1, "distances_Å": {"Se–H": 1.467}, "bond_order": 0.98, "relaxed_force_constant_N_per_m": 344, "ligand's_intrinsic_charge_e": 0.06}, {"ligand": "tBu", "count": 1, "distances_Å": {"Se–C": 1.985}, "bond_order": 0.94, "relaxed_force_constant_N_per_m": 210, "ligand's_intrinsic_charge_e": 0.01}], "angles_degrees": {"C–Se–H": [95]}, "centre's_charge_e": {"intrinsic": -0.07, "Bader": 0.12}, "dipole_moment_D": 1.67, "highest_filled_level_eV": -6.39, "orbital_gap_eV": 6.03, "zero_point_energy_kJ_per_mol": 339.4, "entropy_at_298_K_J_per_mol_K": 350, "strongest_harmonic_infrared_bands_[cm⁻¹,km/mol]": [[1188, 55], [3032, 55], [3041, 32], [3113, 34], [3138, 34]], "atoms_Å": "Se 0.000 0.000 0.000; H -0.662 1.160 0.607; C -0.412 -1.001 -2.575; C -0.952 0.146 -1.736; C -0.632 1.483 -2.381; C -2.446 -0.007 -1.513; H -0.619 -1.967 -2.112; H -0.893 -0.989 -3.558; H 0.665 -0.912 -2.727; H -0.988 2.315 -1.772; H -1.125 1.547 -3.358; H 0.441 1.605 -2.530; H -2.839 0.795 -0.885; H -2.680 -0.958 -1.035; H -2.967 0.034 -2.475"}}, {"species": "Se", "name": "selenium atom", "formula": "Se", "spin": "triplet", "⟨S²⟩_in_ωB97M-V": 2.003, "spins_tried": ["singlet", "triplet"], "electronic_energies_of_other_low_spins_over_this_one_kJ_per_mol": {"broken-symmetry singlet (a mixture of spins, with ⟨S²⟩ = 1.01 in ωB97M-V)": {"ωB97M-V": 37.3, "PBE0-D3(BJ)": 37.9, "r²SCAN-D4": 34.9, "ωB97M(2)": 42.4}}, "in_PBE0-D3(BJ)": {"centre's_intrinsic_spin_population": 2.0, "dipole_moment_D": 0.0, "highest_filled_level_eV": -6.86, "orbital_gap_eV": 2.66, "zero_point_energy_kJ_per_mol": 0.0, "entropy_at_298_K_J_per_mol_K": 177, "atoms_Å": "Se 0.000 0.000 0.000"}}, {"species": "isobutane", "name": "isobutane", "formula": "C4H10", "smiles": "CC(C)C", "spin": "singlet"}], "run_times": ["search over shapes, conformers and spins, with the learned potential OrbMol-v2, 2 runs (14 to 15 atoms): 19 to 46 s each on 4 vCPUs (AMD EPYC).", "PBE0-D3(BJ) relaxations and vibrations, in the DFT code, 3 runs (1 to 15 atoms): 22 to 99 s each on 4 vCPUs (AMD EPYC).", "single points in four functionals, with PBE0's charges and bond orders, in the DFT code, 4 runs (1 to 15 atoms): 11 to 126 s each on 4 vCPUs (AMD EPYC).", "CCSD(T) in a triple-zeta basis, and MP2 in a quadruple-zeta one, in the DFT code, 2 runs (14 to 15 atoms): 26 to 70 s each on 16 vCPUs (AMD EPYC).", "CCSD(T) in a triple-zeta basis, and MP2 in a quadruple-zeta one, in the DFT code (1 atoms): 7 s on 4 vCPUs (AMD EPYC).", "search for the saddle point, with the learned potential OrbMol-v2 (15 atoms): 167 s on 4 vCPUs (AMD EPYC).", "PBE0-D3(BJ) saddle search and vibrations, in the DFT code (15 atoms): 757 s on 4 vCPUs (AMD EPYC).", "ωB97M-V saddle search, relaxations and vibrations, in the DFT code (15 atoms): 1,300 s on 8 vCPUs (AMD EPYC)."]}